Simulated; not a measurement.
{"formula": "C14H12CuN8S2", "space_group": "C2/c", "property": "Bader charges", "method": {"name": "r²SCAN+rVV10, with Bader's analysis of the density", "program": "our DFT code", "known_error": "In our tests on over 100 crystals, our DFT code's and VASP's mean charges of an element differed by 0.01 e in the median, and by about 0.3 e at most, in perchlorates, where our DFT code's match a calculation with all the electrons."}, "notes": ["Sites are numbered by element in the order of the structure's list, and are given only where an element's atoms differ by 0.05 e or more.", "A Bader charge is not an oxidation state: in a salt it's usually smaller, and in an alloy it also counts how the atoms share the space.", "Our own script averages the atoms' charges, and gives any maximum of the density on a bond between two like atoms of a non-metal or metalloid to those atoms.", "The remaining notes are on the crystal's structure and ground state.", "Without a U, the gap in r²SCAN+rVV10 of a compound with moments on an open d shell can be several times too narrow.", "r²SCAN+rVV10 can choose the wrong magnetic order, or give one to a crystal that really has none."], "caution": "The crystal's structure or ground state is in some doubt; see the notes after the results.", "structure": {"cell": {"a": 22.7, "b": 9.165, "c": 7.733, "beta": 102.2}, "sites": [["Cu", "4c", 0.25, 0.25, 0], ["C", "8f", 0.0233, 0.1373, 0.4757], ["C", "8f", 0.031, 0.1249, 0.9689], ["C", "8f", 0.0501, 0.285, 0.4581], ["C", "8f", 0.0541, 0.0117, 0.4442], ["C", "8f", 0.1423, 0.436, 0.8372], ["C", "8f", 0.1441, 0.2408, 0.691], ["C", "8f", 0.2142, 0.0603, 0.3616], ["N", "8f", 0.094, 0.4452, 0.7083], ["N", "8f", 0.0961, 0.3197, 0.6165], ["N", "8f", 0.1743, 0.3116, 0.8322], ["N", "8f", 0.2362, 0.0488, 0.9243], ["H", "8f", 0.0166, 0.3716, 0.4459], ["H", "8f", 0.0551, 0.2227, 0.9452], ["H", "8f", 0.0716, 0.2889, 0.3443], ["H", "8f", 0.0959, 0.0211, 0.3977], ["H", "8f", 0.1559, 0.4807, 0.4356], ["H", "8f", 0.1562, 0.137, 0.6434], ["S", "8f", 0.1841, 0.2104, 0.275]], "relaxed_in": "r²SCAN+rVV10", "starting_structure": "a measured one from the Crystallography Open Database"}, "values": {"mean_charges_e": {"Cu": 1.2, "C": 0.42, "N": -1.08, "H": 0.1, "S": 0.2}, "charges_of_unlike_sites_e": {"C1": -0.02, "C2": -0.03, "C3": 0.32, "C4": -0.03, "C5": 1.07, "C6": 1.09, "C7": 0.52, "N1": -0.73, "N2": -0.88, "N3": -1.29, "N4": -1.43, "H1": 0.09, "H2": 0.06, "H3": 0.09, "H4": 0.06, "H5": 0.14, "H6": 0.17}, "mean_basin_volumes_Å3": {"Cu": 10.0, "C": 9.6, "N": 14.5, "H": 6.1, "S": 29.2}}, "ground_state": {"method": "r²SCAN+rVV10", "program": "our DFT code", "energy_above_hull_meV_per_atom": 243, "magnetic_order": "antiferromagnetic", "kind_of_order_is_decided_in_this_method": false}, "notes_on_the_results": {"notes": ["The remaining notes are on the crystal's structure and ground state.", "The magnetic order is undecided, since the lowest states are too close to rank with confidence."]}, "run_times": {"this_property": ["Our DFT code, r²SCAN+rVV10 single point with Bader charges (74 atoms, 60 k-points, spin-polarised): 3.2 min on 16 vCPUs (AMD EPYC)."]}}